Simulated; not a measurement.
{"title": "Diffusion of Mg through Ti₅Si₃, by Ti vacancies", "series": ["Guests in Ti₅Si₃, on the Ti site", "Mg in silicides, on a metal's site"], "method": "Plane-wave PAW DFT in our DFT code, in a neutral periodic cell of the ideal crystal, of fixed size, at 0 K, with no zero-point energy or spin–orbit coupling. The learned potential PET-OMat-S 1.0 proposed starting structures, and gives none of the values. r²SCAN relaxed them with quicker settings: a 2×2×2 k-mesh, a smearing of 0.2 eV, coarser grids, larger cores for a host's late metals, and plane waves that fade out around 390 eV. r²SCAN's energies are single points at those structures, on a 5×5×5 mesh (interpolated from a coarser one) with that cutoff at 390 eV and a search for lower electronic and magnetic states, and are extrapolated from a smearing of 0.1 eV to none. PBEsol, RPBE and optB86b-vdW gave single points on the coarse mesh, with spin only where r²SCAN has moments and with those structures stretched to each one's own lattice, and take r²SCAN's correction for the mesh.", "search": "The potential found 27 forms and tried 98 paths between them. r²SCAN then made 17 relaxations, screened the saddles that could matter by single points, and made 9 climbing-image elastic bands, from bent starts. No saddle's vibrations were calculated. The search allows one vacancy, within 5.7 Å of the guest, and at most one host atom on a wrong site, so it leaves out clusters of vacancies. This is diffusion through the perfect lattice, while in a real film grain boundaries are often much faster.", "definitions": "The migration barrier is the highest saddle of the lowest path found on which the guest can travel without end, over the defect's lowest form. The pair has to travel as a whole, so the vacancy must also get round the guest, or leave it and come back. A binding energy is positive where the two attract. The activation energies are the highest saddle over the lone guest on its site, with and without the cost of making the vacancy, and hold at low temperature while few guests are paired. But where a vacancy costs less than the binding energy, most guests on these sites are paired in equilibrium, so the one with equilibrium vacancies counts from the pair, and equals the migration barrier. Clusters aren't allowed for. A guest that prefers another sort of site has to pay that difference too. A removed host atom goes to a reservoir at either of two limits. Each is where the host meets that pure element (hexagonal close-packed Ti; diamond-cubic Si) or, if that comes first, where the other element's vacancies cost nothing. Each method has its own limits, which are named as in r²SCAN. These are outer bounds, which ignore antisites, the host's other compounds and any that the guest would form. A relaxation volume is by how much the defect would swell the crystal at a fixed shape (which the bulk modulus also assumes), and directions are on the conventional cell's three axes.", "known_errors": "Against measurements, the main method's activation energies with equilibrium vacancies, taken at a pure element's chemical potential or midway between the two and not at these records' narrower limits, were 51% off on average (2.25 eV, and at worst 101% too high, for Mo in MoSi₂) for 10 cases in TiC, ZrC, NbC, NiAl, MoSi₂, TiSi₂, CoSi₂ and TiN, and 9 were too high. That misses our mark for the values. The other functionals erred alike. The cell's size and the search's limits explain a part. The rest, which wasn't tested, is probably that real samples are off stoichiometry, and diffuse by clusters of defects or along boundaries. So diffusion in a real film may be many decades faster. The barrier wasn't checked apart from the other terms. In tests, a final mesh 1.6 times as dense moved 9 barriers by 0.01 eV on average (0.4% of their size, and 0.03 eV at most), and 21 vacancies' formation energies by 0.03 eV on average (1.4% of their size, and 0.13 eV at most). Cells of twice the size moved 14 barriers by 0.09 eV on average (3.0% of their size, and 0.39 eV at most), and 12 vacancies' formation energies by 0.07 eV on average (2.3% of their size, and 0.29 eV at most). VASP in our DFT code's place moved 7 barriers by 0.01 eV on average (0.3% of their size, and 0.02 eV at most), and 4 vacancies' formation energies by 0.01 eV on average (0.3% of their size, and 0.02 eV at most). The search can miss a lower path or form. Of 53 routes that a test searched again, twice as hard and with other potentials, 4 ended with a saddle or a resting form over 0.1 eV lower, and 2 with one that much higher, by up to 23% of the barrier. Binding energies are less sure in proportion. The denser mesh moved 7 of them by 0.03 eV on average (9% of their size, and 0.06 eV at most), and the larger cells moved 10 by 0.04 eV (10%, and 0.14 eV at most).", "doubts": ["Some of these results are doubtful; see the notes after them."], "host": {"name": "Ti₅Si₃", "structure": "Mn₅Si₃ type", "space_group": "P6_3/mcm (193)", "r²SCAN lattice constants, Å": [7.444, 7.444, 5.113], "r²SCAN bulk modulus, GPa": 148, "supercell": "144 sites, at least 12.89 Å from their images", "formation energy, eV per atom": {"r²SCAN": -0.81, "PBEsol": -0.84, "RPBE": -0.75, "optB86b-vdW": -0.78}, "r²SCAN chemical potentials, in eV from the pure elements'": {"Ti-rich": {"Ti": 0.0, "Si": -2.17}, "Si-rich": {"Ti": -1.3, "Si": 0.0}}}, "values": {"migration barrier, eV": {"r²SCAN": 2.93, "PBEsol": 2.84, "RPBE": 2.65, "optB86b-vdW": 2.79}, "vacancy's formation energy, eV": {"against pure Ti": {"r²SCAN": 2.87, "PBEsol": 3.0, "RPBE": 2.67, "optB86b-vdW": 2.82}, "Ti-rich": {"r²SCAN": 2.87, "PBEsol": 3.0, "RPBE": 2.67, "optB86b-vdW": 2.82}, "Si-rich": {"r²SCAN": 1.56, "PBEsol": 1.66, "RPBE": 1.47, "optB86b-vdW": 1.58}}, "activation energy with equilibrium vacancies, eV": {"Ti-rich": {"r²SCAN": 5.6, "PBEsol": 5.65, "RPBE": 5.14, "optB86b-vdW": 5.42}, "Si-rich": {"r²SCAN": 4.3, "PBEsol": 4.31, "RPBE": 3.94, "optB86b-vdW": 4.18}}, "binding energy of the lowest pair, eV": {"r²SCAN": 0.19, "PBEsol": 0.19, "RPBE": 0.18, "optB86b-vdW": 0.19}, "activation energy at a fixed concentration of vacancies, eV": {"r²SCAN": 2.73, "PBEsol": 2.65, "RPBE": 2.47, "optB86b-vdW": 2.6}, "the path's highest hop that moves the guest": {"in which": "the guest moves 2.99 Å", "its top over the lowest pair, eV": {"r²SCAN": 1.61, "PBEsol": 1.56, "RPBE": 1.46, "optB86b-vdW": 1.48}}, "directions": "That barrier is for travel along [0 0 1] or any equivalent. A vacancy that goes further than 5.7 Å from the guest wasn't tried, and might open more directions at that barrier.", "migration barrier in all three dimensions (an upper bound), eV": {"r²SCAN": 3.38, "PBEsol": 3.32, "RPBE": 3.11, "optB86b-vdW": 3.24}, "agreement": "r²SCAN, PBEsol, RPBE and optB86b-vdW put the migration barrier from 2.65 to 2.93 eV, a spread of 10% of r²SCAN's value."}, "rates": {"about": "Each is log₁₀ of a rate in s⁻¹, as ν exp(−E/kT) with that functional's energy. ν is 5.5 THz, the frequency in a sine-shaped well of the limiting hop's r²SCAN height, length and mass. That leaves out the entropy and the number of equivalent hops, which can add two or more decades, and an error of 0.1 eV is 0.75 decades at 400 °C.", "one pair's passages over the highest saddle": {"100 °C": {"r²SCAN": -26.8, "PBEsol": -25.6, "RPBE": -23.0, "optB86b-vdW": -24.9}, "400 °C": {"r²SCAN": -9.2, "PBEsol": -8.5, "RPBE": -7.1, "optB86b-vdW": -8.1}, "800 °C": {"r²SCAN": -1.0, "PBEsol": -0.6, "RPBE": 0.3, "optB86b-vdW": -0.4}}}, "the lowest form, in r²SCAN": {"form": "The guest is on a site of Ti, 0.12 Å from its centre. Empty site: Ti (3.2 Å from the guest).", "guest's nearest atoms' distances, Å": {"Si": [2.6, 2.62, 2.85, 2.87, 2.92], "Ti": [3.13, 3.14, 3.14, 3.15, 3.15, 3.16, 3.17, 3.17, 3.17]}, "guest's moment, μB": 0.0, "relaxation volume, Å³": -1.9, "atoms around the guest (x y z from it, Å)": "Si -2.38 -1.06 -0.02; Si 2.13 1.53 -0.01; Si 1.42 -2.47 0.04; Si 0.60 -1.05 2.60; Si 0.60 -1.02 -2.66; Ti 0.07 3.13 -0.01; Ti 2.83 -0.67 -1.17; Ti -1.80 -0.11 2.57; Ti -2.76 1.51 -0.02; Ti 0.97 1.52 2.59; Ti 0.99 1.51 -2.60; Ti -0.83 -2.77 -1.30; Ti -1.80 -0.09 -2.61; Ti -0.86 -2.78 1.28"}, "the highest saddle, in r²SCAN": {"on a hop in which": "an atom of Ti moves 3.1 Å", "that atom's nearest atoms' distances, Å": {"Si": [2.4, 2.43, 2.44], "Ti": [2.63], "Mg": [2.77]}, "guest's nearest atoms' distances, Å": {"Si": [2.56, 2.71, 2.8, 2.92], "Ti": [2.77, 2.97, 3.04, 3.06, 3.09, 3.13, 3.17, 3.26, 3.32]}, "guest's moment, μB": 0.0, "relaxation volume, Å³": 5.8, "atoms around the guest (x y z from it, Å)": "Si -2.27 -1.16 0.22; Si 2.22 1.55 -0.19; Ti 1.99 0.37 1.89; Si 0.71 -1.11 -2.47; Si 1.53 -2.46 0.34; Ti -1.71 -0.20 -2.41; Ti -2.67 1.42 0.21; Ti 0.17 3.05 0.19; Ti 1.07 1.45 -2.51; Ti -0.71 -2.85 -1.06; Ti 2.92 -0.75 -0.96; Ti -1.66 -0.17 2.80; Ti -0.73 -2.86 1.52; Si 0.66 -1.29 3.06"}, "path": {"about": "Energies here are r²SCAN's with the quicker settings, over form A, which is the lowest with the final ones. These hops can be repeated without end, and each round advances the guest by 2.56 Å along [0 0 1] on average.", "forms": {"A": {"energy, eV": 0.0, "form": "The guest is on a site of Ti, 0.12 Å from its centre. Empty site: Ti (3.2 Å from the guest)."}, "B": {"energy, eV": 0.76, "form": "The guest is on a site of Ti, 0.17 Å from its centre. Empty site: Ti (3.1 Å from the guest)."}}, "hops": [{"from": "A", "to": "B", "in which": "an atom of Ti moves 3.1 Å", "top, eV": 2.88}, {"from": "B", "to": "B", "in which": "the guest moves 2.99 Å", "top, eV": 1.6}, {"from": "B", "to": "A", "in which": "an atom of Ti moves 3.1 Å", "top, eV": 2.88}, {"from": "A", "to": "A", "in which": "an atom of Ti moves 2.3 Å", "top, eV": 1.54}]}, "notes_on_the_results": {"doubts": ["The final run for another saddle fell 0.12 eV into another electronic or magnetic state, and the atoms weren't relaxed again."]}, "run_times": ["r²SCAN relaxation of the perfect supercell, in our DFT code (144 atoms): 132 s on 16 vCPUs (AMD EPYC).", "r²SCAN single points at the full cutoff, on the fine mesh with a search for lower electronic states, and on the coarse mesh, in our DFT code, 9 runs (143 to 144 atoms): 1,085 to 5,354 s each on 32 vCPUs (AMD EPYC, Intel Xeon).", "single points in PBEsol, RPBE, optB86b-vdW, in our DFT code, 4 runs (143 to 144 atoms): 230 to 12,981 s each on 8 vCPUs (AMD EPYC, Intel Xeon).", "relaxations of a reference crystal or molecule in each functional, in our DFT code, 8 runs (2 to 16 atoms): 5 to 34 s each on 8 vCPUs (AMD EPYC).", "a search for forms and paths with the learned potential PET-OMat-S 1.0, which only proposes structures (143 atoms): 610 s on 8 vCPUs (Intel Xeon).", "a stretch of the search for the lowest path, which is many r²SCAN relaxations and elastic bands, in our DFT code, 4 runs (143 atoms): 2 to 3,348 s each on 16 vCPUs (AMD EPYC, Intel Xeon).", "a search for single sites' forms with the learned potential PET-OMat-S 1.0, which only proposes structures, 2 runs (143 to 144 atoms): 65 to 348 s each on 4 vCPUs (AMD EPYC).", "r²SCAN relaxations of one site, in our DFT code, 2 runs (143 to 144 atoms): 387 to 1,267 s each on 8 vCPUs (AMD EPYC, Intel Xeon)."]}